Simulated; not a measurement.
{"formula": "CaSO3", "space_group": "Ama2", "property": "elastic stiffness", "method": {"name": "r²SCAN, from the stresses under strains of about 1% with the atoms relaxed, at 0 K", "program": "dft", "known_error": "In our tests of r²SCAN on semiconductors and insulators without moments, the bulk modulus was typically 6% from the measured one (167 crystals), and the shear modulus 4%, mostly too high (57)."}, "notes": ["The constants are the independent ones, in Voigt's notation, with x along a and y in the plane of a and b.", "The first three moduli are a polycrystal's, as Hill's means of Reuss's and Voigt's bounds, and they give the sound speeds and the Debye temperature. The hydrostatic bulk modulus is a single crystal's, in the limit of zero pressure. The minimum conductivity is Cahill's estimate of what vibrations alone would carry in the same solid fully disordered, at high temperature, and isn't the crystal's.", "An elastically stable crystal can still have unstable vibrations.", "The remaining notes are on the crystal's structure and ground state.", "The gap in r²SCAN is typically 20 to 30% too narrow, by our tests."], "values": {"bulk_modulus_GPa": 68.4, "shear_modulus_GPa": 27.4, "young_modulus_GPa": 72.5, "poisson_ratio": 0.32, "elastically_stable": true, "elastic_constants_GPa": {"C11": 123, "C12": 46.4, "C13": 69.9, "C22": 96.5, "C23": 37.9, "C33": 102, "C44": 19.3, "C55": 45.3, "C66": 24.3}, "density_g_per_cm3": 2.86, "hydrostatic_bulk_modulus_GPa": 66.9, "bulk_modulus_bounds_GPa": [66.9, 69.9], "shear_modulus_bounds_GPa": [25.9, 28.9], "universal_anisotropy_index": 0.63, "bulk_over_shear_modulus": 2.5, "young_moduli_along_x_y_z_GPa": [69.6, 76.8, 60.5], "linear_compressibilities_along_x_y_z_per_TPa": [2.28, 7.06, 5.62], "longitudinal_sound_speed_km_per_s": 6.06, "transverse_sound_speed_km_per_s": 3.1, "mean_sound_speed_km_per_s": 3.47, "debye_temperature_K": 429, "minimum_lattice_thermal_conductivity_W_per_m_K": 1.2}, "structure": {"cell": {"a": 8.321, "b": 7.001, "c": 4.793}, "sites": [["Ca", "4a", 0, 0, 0], ["S", "4b", 0.25, 0.0731, 0.4666], ["O", "4b", 0.25, 0.0747, 0.7865], ["O", "8c", 0.1008, 0.1893, 0.3868]], "relaxed_in": "r²SCAN", "starting_structure": "a calculated one from the Alexandria database"}, "ground_state": {"method": "r²SCAN", "program": "dft", "energy_above_hull_meV_per_atom": 142, "magnetic_order": "none"}, "notes_on_the_results": {"notes": ["The remaining notes are on the crystal's structure and ground state.", "Another structure of this formula, one built by analogy with a form of CaSeO₃, in space group P2_1/c, lies 57 meV per atom below the crystal."]}, "run_times": {"this_property": ["r²SCAN relaxation in a fixed cell for the elastic constants, 6 runs (10 atoms, 144 k-points, 6 steps): 13 to 29 s each on 16 vCPUs (Intel Xeon), summing to 1.9 min.", "r²SCAN relaxation in a fixed cell for the elastic constants (10 atoms, 144 k-points, 2 steps): 19 s on 4 vCPUs (Intel Xeon).", "Together these used 31 vCPU-minutes."]}}